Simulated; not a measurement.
{"formula": "BaAlSiH", "space_group": "P3m1", "property": "spin–orbit splittings at the band edges", "method": {"name": "r²SCAN with spin–orbit coupling", "program": "dft", "known_error": "In our tests on 11 semiconductors with no atom heavier than tellurium, r²SCAN's split-off energies were typically 5% under the measured ones (in Carrier and Wei, arXiv:cond-mat/0403409), while its gaps are usually too narrow, and its spin splittings have had only one test against measurement (Sakano et al., arXiv:1205.3005)."}, "notes": ["The bands, and so the gap, were made self-consistent with spin–orbit coupling, with no atom moved.", "Coordinates of k are in the reciprocal axes of the conventional cell."], "values": {"r²SCAN_gap_without_the_coupling_eV": 0.97, "r²SCAN_gap_with_the_coupling_eV": 0.95, "valence_top_at": "near k = (0.02, 0.02, 0.5)", "conduction_bottom_at": "near k = (0.47, 0, 0.11)", "valence_spin_splitting_meV": 14, "conduction_spin_splitting_meV": 13}, "structure": {"cell": {"a": 4.318, "c": 5.257}, "sites": [["Ba", "1a", 0, 0, 0], ["Al", "1b", "1/3", "2/3", 0.4622], ["Si", "1c", "2/3", "1/3", 0.5419], ["H", "1b", "1/3", "2/3", 0.1338]], "relaxed_in": "r²SCAN", "starting_structure": "a calculated one from the Materials Project"}, "ground_state": {"method": "r²SCAN", "program": "dft", "energy_above_hull_meV_per_atom": 0, "magnetic_order": "none"}, "notes_on_the_results": {"notes": ["Without the coupling, neither edge is a threefold level that lies clear of the other bands, so no split-off energy is given.", "Spins at the valence edge: the band's two branches lie 14 meV apart. The edge lies 0.061 Å⁻¹ from A, where time reversal makes them meet, and 39 meV higher than the band there. That is more than the splitting, so the edge has been moved by something else, and no linear coefficient describes it. Close to A the band's branches part by 2αk, with α of 0.47 eV Å across [0 0 1] and next to nothing along it, which doesn't count as the edge's.", "Spins at the conduction edge: the band's two branches lie 13 meV apart. The edge lies 0.149 Å⁻¹ from M, where time reversal makes them meet, and 16 meV lower than the band there. That is more than the splitting, so the edge has been moved by something else, and no linear coefficient describes it. Close to M the band's branches part by 2αk, with α of 0.17 eV Å along [0 1 0], 0.06 roughly along [2 1 −3], and next to nothing at right angles to both, which doesn't count as the edge's.", "The remaining notes are on the crystal's structure and ground state.", "At its size, the gap in r²SCAN is typically 20 to 40% too narrow, by our tests, and can be under half the real one."]}, "run_times": {"this_property": ["r²SCAN+SOC single point with band energies (4 atoms, 135 k-points, with a search for the band edges over many further k-points): 6 s on 16 vCPUs (AMD EPYC)."]}}